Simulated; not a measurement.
{"formula": "Cs2AgSbCl6", "space_group": "Fm-3m", "property": "the band gap in LAK, TASK, mTASK or HLE17, semilocal stand-ins for a hybrid", "method": {"name": "a meta-GGA made for gaps, starting from the crystal as relaxed in r²SCAN+rVV10", "program": "VASP 6.6.1", "settings": {"functional": "TASK"}, "run_in": "TASK", "in_general": "Each meta-GGA is self-consistent on the ground state's structure and magnetic order, without spin–orbit coupling. Against measured gaps, our mean signed errors for s–p semiconductors and for insulators over 4.5 eV were: TASK +0.1 and −0.5 eV, mTASK +0.4 and +0.5, LAK −0.2 and −2.4, HLE17 −0.3 and −1.7, and r²SCAN −0.6 and −2.5. All were low for oxides with empty d shells, and TASK averaged −0.7 in oxides and fluorides. VASP gives the levels, and our own scripts find the band edges. Any check in GPAW calls Libxc through a wrapper of our own for LAK and HLE17, and makes some of its PAW files afresh."}, "values": {"band_gap_in_TASK_in_eV": 2.15, "excess_of_the_least_direct_gap_over_the_band_gap_in_TASK_in_eV": 1.06}, "structure": {"cell": {"a": 10.616}, "sites": [["Cs", "8c", 0.25, 0.25, 0.25], ["Ag", "4a", 0, 0, 0], ["Sb", "4b", 0.5, 0.5, 0.5], ["Cl", "24e", 0.2512, 0, 0]], "relaxed_in": "r²SCAN+rVV10", "starting_structure": "a measured one from the Crystallography Open Database"}, "notes_on_the_results": {"notes": ["Band gap in TASK, by VASP, on the structure that r²SCAN+rVV10 gave: 2.15 eV, indirect, from X to L. The least direct gap is 3.20 eV, at a point near k = (0.84, 0.31, 0.28). Here k is in the reciprocal axes of the conventional cell.", "Band gap in r²SCAN+rVV10 itself, by our DFT code in the ground state: 1.56 eV, indirect, from X to L."]}, "run_times": {"this_calculation": ["VASP, TASK ground state and band-edge search (10 atoms, 3×3×3 k-mesh): 3.4 min on 16 vCPUs (AMD EPYC)."]}}